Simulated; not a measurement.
{"formula": "Bi5Ru2O12", "space_group": "C2/m", "property": "magnetic ordering temperature, exchange couplings and magnons", "method": {"name": "r²SCAN linear response, with a classical Monte Carlo", "program": "The DFT code and UppASD 6.0.2", "known_error": "On insulators it came within a fifth of the measured ordering temperature for 10 of 16 in our first test, but within a quarter for only 3 of 11 in a second, where it gave 0.5 to 5 times the measured one."}, "notes": ["These values belong to the calculated collinear order, which may well not be the real one, and another order would have others.", "The spins are turned slightly, with all the electrons free to relax, and the energy is mapped on E = −Σ J e·e over pairs of unit vectors, so a positive J favours parallel spins.", "The response is on a k-mesh of 60 points, with 392 empty bands and a smearing of 0.05 eV.", "The model leaves out anisotropy, which can hold a collinear order against a small gain.", "The Curie–Weiss temperature is much rougher than an ordering temperature, and can have the wrong sign where couplings compete.", "A coupling's neighbours are the number of such pairs that an atom of its first site has, on average.", "With the same couplings, quantum spins S would have mean-field and Curie–Weiss temperatures (S + 1)/S times as large as these classical ones.", "An element's sites are numbered as they come in the structure.", "The values leave out spin–orbit coupling.", "The remaining notes are on the crystal's structure and ground state.", "The ground state's band edges weren't searched for again with spin–orbit coupling, so its gap with that may be too wide. The ground state's two gaps alone don't show whether spin–orbit coupling has inverted the bands.", "The magnetic orders were compared without spin–orbit coupling, which is strong on Ru, and can change which is lowest.", "r²SCAN can choose the wrong magnetic order, or give one to a crystal that really has none."], "caution": "Some of these results are doubtful; see the notes after them.", "structure": {"cell": {"a": 12.797, "b": 5.94, "c": 7.562, "beta": 107.76}, "sites": [["Bi", "2a", 0, 0, 0], ["Bi", "4i", 0.3051, 0, 0.1466], ["Bi", "4i", 0.3063, 0, 0.6701], ["Ru", "4h", 0, 0.2359, 0.5], ["O", "4i", -0.0025, 0, 0.6851], ["O", "4i", 0.4988, 0, 0.6689], ["O", "8j", 0.1542, 0.2509, 0.0813], ["O", "8j", 0.1596, 0.2522, 0.5887]], "relaxed_in": "r²SCAN", "starting_structure": "a calculated one from the Alexandria database"}, "values": {"neel_temperature_K": 52, "mean_field_temperature_K": 559, "curie_weiss_temperature_K": -1.1, "model_keeps_the_order": false, "magnon_bandwidth_meV": null, "mean_spins_with_what_they_induce_μB": {"Ru": 2.25}, "chief_couplings": [{"pair": "Ru–Ru", "distance_Å": 2.8, "neighbours": 1, "spins": "parallel", "J_meV": 85.7}, {"pair": "Ru–Ru", "distance_Å": 3.14, "neighbours": 1, "spins": "opposed", "J_meV": -61.3}, {"pair": "Ru–Ru", "distance_Å": 5.94, "neighbours": 2, "spins": "opposed", "J_meV": 3.4}, {"pair": "Ru–Ru", "distance_Å": 6.4, "neighbours": 2, "spins": "half opposed", "J_meV": -8.6}, {"pair": "Ru–Ru", "distance_Å": 7.05, "neighbours": 2, "spins": "parallel", "J_meV": -2.4}, {"pair": "Ru–Ru", "distance_Å": 7.05, "neighbours": 2, "spins": "opposed", "J_meV": -1.6}, {"pair": "Ru–Ru", "distance_Å": 8.19, "neighbours": 2, "spins": "opposed", "J_meV": -0.6}]}, "ground_state": {"method": "r²SCAN", "program": "dft", "energy_above_hull_meV_per_atom": 22, "magnetic_order": "antiferromagnetic"}, "notes_on_the_results": {"notes": ["In this calculation it is an insulator. The moments on O1 (0.16 μB) and O4 (0.13 μB) count as induced, and not as spins.", "All of one atom's couplings add up to: Ru +143 meV. In such a sum each counts as positive where it favours this order. The model fades them out between 7 and 14 Å, and each sum is of the faded ones, though the chief couplings are given whole. In the model, parallel spins lie 72 meV per spin above this order, with the structure held.", "Cooled in UppASD, the model ends in a spiral or canted state, 0.70 meV per spin below this order. That gain is 1.0% of the cooled state's energy. In that state the Ru–Ru pairs at 6.40 Å that are parallel in this order have a mean cosine of −0.05, and the Ru–Ru pairs at 6.40 Å that are opposed in this order have a mean cosine of −0.20.", "In a classical Monte Carlo (UppASD) the cooled state orders at 52 K, against 559 K in mean field. That state isn't the collinear order that was calculated, but is nearly level with it and has no net moment either, so its temperatures are taken for the crystal's. In one direction its order has next to no stiffness, since its layers or chains are hardly coupled or since couplings cancel, and a lone layer or chain of such spins never quite orders. So the Monte Carlo's figure is only an estimate: the temperature at which the order spreads across the finite sample that was simulated, or across one of its layers. Whether and where the real crystal orders would depend on its anisotropy and on quantum fluctuations, which are left out.", "The remaining notes are on the crystal's structure and ground state.", "Without a U, the gap in r²SCAN of a compound with moments on an open d shell can be several times too narrow."]}, "run_times": {"this_property": ["r²SCAN single point (38 atoms, 32 k-points, spin-polarised, light settings): 20 s on 16 vCPUs (AMD EPYC).", "r²SCAN single point with exchange couplings (38 atoms, 60 k-points, spin-polarised): 32 min on 32 vCPUs (Intel Xeon).", "UppASD, classical Heisenberg Monte Carlo temperature scan with the model's ground state (4 spins and 152 couplings per cell, supercells of some thousands of spins): 89 s on 16 vCPUs (AMD EPYC).", "Together these used 17 vCPU-hours."]}}